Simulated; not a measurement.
{"formula": "Cu2NiSe2", "space_group": "Ibam", "property": "magnetic ground state among collinear orders", "method": {"name": "r²SCAN", "program": "dft", "known_error": "On metals of V to Ni other than oxides and halides in our tests, it told rightly whether a magnet has a net moment or is an antiferromagnet in 82 of 96, made strong magnets' net moments 14% too large on average, and gave moments to 13 of 22 that have no magnetic order. Its competing phases and elements may have used any of our builds. Put on one zero, their energies agreed within 0.13 meV per atom in nine of ten, but about one magnetic run in fifty ended in another state."}, "notes": ["The moments are spins alone, and a site's is that within a sphere whose radius is about 0.4 of its atom's shortest bond.", "Plain r²SCAN's moments in the antiferromagnetic metals that we tested were about right where the measured ones are large, but 1 to 2 μB too high where those are about 2 μB or less. Plain r²SCAN also gives moments, small or large, to many metals that have no magnetic order."], "caution": "Some of these results are doubtful; see the notes after them.", "values": {"magnetic_order": "antiferromagnetic", "kind_of_order_is_decided_in_this_method": true, "net_moment_μB_per_formula_unit": 0.0, "site_moments_μB": {"Ni": [0.61, -0.61], "Se": [0.05, -0.05]}, "list_of_orders": [{"order": "the ground state's order (spins opposed in none of the Ni–Ni pairs at 5.83 Å and all at 5.88 Å)", "energy_meV_per_magnetic_atom": -8.0}, {"order": "spins opposed in all of the Ni–Ni pairs at 5.83 Å and half at 5.88 Å", "energy_meV_per_magnetic_atom": -6.9}, {"order": "parallel spins", "energy_meV_per_magnetic_atom": 0}, {"order": "no moments", "energy_meV_per_magnetic_atom": 9.0}]}, "structure": {"cell": {"a": 5.833, "b": 10.22, "c": 5.148}, "sites": [["Cu", "8j", 0.1681, 0.3833, 0], ["Ni", "4a", 0, 0, 0.25], ["Se", "8j", 0.2518, 0.1382, 0]], "relaxed_in": "r²SCAN", "starting_structure": "a calculated one from the Alexandria database"}, "ground_state": {"method": "r²SCAN", "program": "dft", "energy_above_hull_meV_per_atom": 86}, "notes_on_the_results": {"notes": ["By their coarse meshes of k-points, the list's energies can be several meV off.", "Spins are parallel out to 5.83 Å, and opposed in all of the Ni–Ni pairs at 5.88 Å and in none at 6.38 Å. The spins form alternating (010) layers, 5.1 Å apart.", "This is the lowest state found from ten collinear starts. The list's distances and energies, per Ni, are from rougher runs with fewer k-points, on the structure relaxed from parallel spins. With the full k-points, and relaxed only where that promised a gain, this state lies 8.1 meV per Ni below parallel spins. Relaxing this order promised next to no gain, so its structure is the one to which the parallel start relaxed."]}}